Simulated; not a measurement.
{"formula": "UCu4Al8", "space_group": "I4/mmm", "property": "surface energy and work function", "of": {"face": "(1 1 0)", "terminations": ["2 Cu, with 2 Al at 0.94 Å beneath it as cut", "2 Al, with 2 Al at 0.81 Å and UCu2 at 2.17 Å beneath it as cut"]}, "method": {"name": "r²SCAN on a slab", "program": "dft", "known_error": "In our r²SCAN tests on four faces of Fe and Ni, work functions were 0.25 to 1.0 eV too low, and Fe's mean surface energy matched measurement; other magnets' are untested."}, "notes": ["The slab was started in the crystal's magnetic order, and no other was tried at the face.", "Its f electrons can settle in other orbitals than the crystal's, which isn't checked directly. In our tests that moved a metal's surface energy by about 0.1 J/m², and made an oxide's far too high.", "The surface stress is rough: in our test on one face of a metal, it went from 0.8 to 1.9 N/m with the mesh and the thickness.", "The moments are sizes, for each element's outermost atoms, however deep those lie. Each is within a sphere whose radius is about 0.4 of its atom's shortest bond, so a change in that bond at the face changes the value by that alone.", "The cut breaks 31.8 Al–Al (2.68 to 3.16 Å), 25.4 Cu–Al (2.55 to 2.67 Å) and 6.4 U–Cu (3.36 Å) bonds per nm², for the two new faces together.", "The slab's two sides differ, so its energy and stress are their means, and any pair of numbers is in the order of the terminations.", "The slab is bare and stoichiometric. A learned potential (PET-OMat) chose its cut and starting positions, from which r²SCAN relaxed it, with its middle held. A reconstruction may have been missed, and no other thickness was tried.", "The values leave out spin–orbit coupling.", "The remaining notes are on the crystal's structure and ground state.", "A partly filled 5f shell has several states in r²SCAN, and a calculation can end in one that is up to 0.1 eV per atom above the lowest, with another gap and another ranking of the magnetic orders. In our tests, r²SCAN's volumes for metals with moments on uranium ran from 4% too small to 7% too large.", "DFT can miss strong correlation in the 5f bands of uranium, so the real states at the Fermi level may be quite different.", "r²SCAN can give a metal moments that are too large, or that the real one lacks, and can choose the wrong order."], "caution": "Some of these results are doubtful; see the notes after them.", "values": {"mean_surface_energy_J_per_m2": 1.51, "work_function_eV": [4.25, 4.33], "mean_tensile_surface_stress_averaged_over_directions_N_per_m": 1.0, "outer_atoms_move_out_from_slab_middle_A": [{"Cu": -0.34}, {"Al": -0.03}], "moment_within_spheres_of_topmost_atoms_μB": [{"U": 2.4}, {"U": 2.5}], "their_moment_within_spheres_in_the_crystal_μB": [{"U": 2.47}, {"U": 2.47}]}, "structure": {"cell": {"a": 8.783, "c": 5.081}, "sites": [["U", "2a", 0, 0, 0], ["Cu", "8f", 0.25, 0.25, 0.25], ["Al", "8i", 0.3477, 0, 0], ["Al", "8j", 0.2817, 0.5, 0]], "relaxed_in": "r²SCAN", "starting_structure": "a calculated one from the Materials Project", "slab": {"atoms": 26, "thickness_A": 12.4, "surface_cell": {"a": 5.08, "b": 6.7, "gamma": 67.7}}}, "ground_state": {"method": "r²SCAN", "program": "dft", "energy_above_hull_meV_per_atom": 0, "magnetic_order": "antiferromagnetic"}, "notes_on_the_results": {"notes": ["Those differ slightly, which adds to the error of any difference between the runs, and can by itself fail a check.", "Another cut of this face gives 1.52 J/m².", "The remaining notes are on the crystal's structure and ground state.", "Learned potentials relaxed some other structures of this formula and put them higher, and DFT didn't calculate them, so one may still be lower.", "The ground state's moments on uranium are the spins alone, without the orbital moments that spin–orbit coupling brings. The real moments on uranium, and their order, may be quite different, and in many such metals they vanish.", "In its magnetic order, a distortion strains the crystal by up to 0.2%, which is averaged out in the structure that is given."]}, "run_times": {"this_property": ["The learned potential PET-OMat, first guess at the structure, which DFT may not use (26 atoms): 7 s on 4 vCPUs (AMD EPYC).", "The learned potential PET-OMat, screening and relaxations of candidate slabs, 4 runs: from 48 s (at most 96 atoms, 1 face) to 2.5 min (at most 159 atoms, 7 faces) on 16 vCPUs, summing to 5.8 min.", "r²SCAN relaxation in a fixed cell, with its SCF unconverged (78 atoms, 24 k-points, spin-polarised, cell with vacuum): 91 min on 16 vCPUs (Intel Xeon).", "r²SCAN relaxation in a fixed cell (78 atoms, 24 k-points, spin-polarised, cell with vacuum, 5 steps): 2.0 h on 32 vCPUs (Intel Xeon).", "r²SCAN relaxation in a fixed cell, 2 runs (spin-polarised, cell with vacuum): 6.4 min (26 atoms, 64 k-points, 4 steps) and 24 min (52 atoms, 24 k-points, 5 steps) on 16 vCPUs (Intel Xeon).", "r²SCAN single point (78 atoms, 44 k-points, spin-polarised, cell with vacuum): 40 min on 32 vCPUs (Intel Xeon).", "r²SCAN single point, 2 runs (spin-polarised, cell with vacuum): 2.8 min (26 atoms, 121 k-points) and 4.9 min (52 atoms, 55 k-points) on 16 vCPUs.", "r²SCAN single point, 6 runs (spin-polarised): from 2.9 min (26 atoms, 726 k-points) to 31 min (78 atoms, 45 k-points, cell with vacuum) on 16 vCPUs, summing to 75 min.", "r²SCAN relaxation in a fixed cell, 2 runs (78 atoms, 18 k-points, spin-polarised, cell with vacuum): 9.9 min (5 steps) and 21 min (4 steps) on 16 vCPUs.", "Together these used 148 vCPU-hours.", "These runs were for 5 cuts of its faces together."]}}